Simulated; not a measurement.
{"series": "O on P's site in different crystals, at a charge of +1, as a scatterer of heat", "what_changes": "the host, in order of its own conductivity", "about": "These values are gathered from the members' own records, and the series may have further members that aren't given here. A pair of members is compared in the methods that have both. The methods disagree on it if two put it in opposite orders, each by more than any stated margin, and it's otherwise too close to tell if one is within that margin. Signs are counted likewise. A percentage is null where the mean size is within the margin. Agreement between methods doesn't show that they're right.", "quantities": [{"quantity": "the thermal resistivity that 1e20 defects per cm³ add at 300 K, in m K/kW", "methods_and_checks": ["Each value is from VASP's force constants in that method, our T-matrix for one defect, and phono3py's Boltzmann equation, with our own sum over the three lowest branches. HSE06 and PBEsol take part of their force constants from r²SCAN, so the three aren't independent. Scattering by free carriers is left out, and for dopants that give them the measured added resistivity is typically four times r²SCAN's. For other impurities r²SCAN's is typically off by a factor of 1.6, either way. Both missed our pass mark of 1.5. Defects nearly always lower the conductivity, so the tally of signs says little here."], "members": [{"member": "InP", "r²SCAN": 8.36, "HSE06": 7.83, "PBEsol": 9.52}, {"member": "GaP", "note": "It's rough in PBEsol, for a reason that its own record gives.", "r²SCAN": 19.6, "HSE06": 18.0, "PBEsol": 21.5}, {"member": "AlP", "note": "In r²SCAN the guest has moved 0.5 Å off the site of the P that it replaces, so it isn't a plain substitution.", "r²SCAN": 9.76, "HSE06": 9.98, "PBEsol": 11.4}, {"member": "BP", "r²SCAN": 2.82, "HSE06": 2.73, "PBEsol": 3.06}], "agreement": {"all methods": {"on_each_member's_sign": {"agree": 4, "disagree": 0}, "on_each_pair's_order": {"agree": 6, "disagree": 0}}, "HSE06 against r²SCAN": {"on_each_member's_sign": {"agree": 4, "disagree": 0}, "on_each_pair's_order": {"agree": 6, "disagree": 0}, "mean_difference": -0.5, "mean_absolute_difference_as_percent_of_the_mean_size": 6.0, "mean_absolute_difference_in_changes_between_members_as_percent_of_their_mean_size": 11.4}, "PBEsol against r²SCAN": {"on_each_member's_sign": {"agree": 4, "disagree": 0}, "on_each_pair's_order": {"agree": 6, "disagree": 0}, "mean_difference": 1.23, "mean_absolute_difference_as_percent_of_the_mean_size": 12.2, "mean_absolute_difference_in_changes_between_members_as_percent_of_their_mean_size": 10.6}}}, {"quantity": "the fall in the conductivity, as a mean over directions, at 300 K with 1e20 defects per cm³, in per cent", "methods_and_checks": ["Each value is from VASP's force constants in that method, our T-matrix for one defect, and phono3py's Boltzmann equation, with our own sum over the three lowest branches. HSE06 and PBEsol take part of their force constants from r²SCAN, so the three aren't independent. Scattering by free carriers is left out, and for dopants that give them the measured added resistivity is typically four times r²SCAN's. For other impurities r²SCAN's is typically off by a factor of 1.6, either way. Both missed our pass mark of 1.5. Defects nearly always lower the conductivity, so the tally of signs says little here."], "members": [{"member": "InP", "r²SCAN": 34.6, "HSE06": 35.5, "PBEsol": 33.3}, {"member": "GaP", "note": "It's rough in PBEsol, for a reason that its own record gives.", "r²SCAN": 66.8, "HSE06": 67.0, "PBEsol": 67.9}, {"member": "AlP", "note": "In r²SCAN the guest has moved 0.5 Å off the site of the P that it replaces, so it isn't a plain substitution.", "r²SCAN": 51.2, "HSE06": 51.6, "PBEsol": 49.1}, {"member": "BP", "r²SCAN": 56.0, "HSE06": 58.3, "PBEsol": 59.3}], "agreement": {"margin": 1.0, "all methods": {"on_each_member's_sign": {"agree": 4, "disagree": 0}, "on_each_pair's_order": {"agree": 6, "disagree": 0}}, "HSE06 against r²SCAN": {"on_each_member's_sign": {"agree": 4, "disagree": 0}, "on_each_pair's_order": {"agree": 6, "disagree": 0}, "mean_difference": 0.95, "mean_absolute_difference_as_percent_of_the_mean_size": 1.8, "mean_absolute_difference_in_changes_between_members_as_percent_of_their_mean_size": 6.7}, "PBEsol against r²SCAN": {"on_each_member's_sign": {"agree": 4, "disagree": 0}, "on_each_pair's_order": {"agree": 6, "disagree": 0}, "mean_difference": 0.25, "mean_absolute_difference_as_percent_of_the_mean_size": 3.7, "mean_absolute_difference_in_changes_between_members_as_percent_of_their_mean_size": 18.3}}}, {"quantity": "the guest's mean stiffness against being moved alone, as a change in per cent from that of the atom that it replaces", "methods_and_checks": ["Each value is from VASP's force constants in that method, our T-matrix for one defect, and phono3py's Boltzmann equation, with our own sum over the three lowest branches. HSE06 and PBEsol take part of their force constants from r²SCAN, so the three aren't independent. Scattering by free carriers is left out, and for dopants that give them the measured added resistivity is typically four times r²SCAN's. For other impurities r²SCAN's is typically off by a factor of 1.6, either way. Both missed our pass mark of 1.5."], "members": [{"member": "InP", "r²SCAN": -50.0, "HSE06": -53.0, "PBEsol": -48.0}, {"member": "GaP", "note": "It's rough in PBEsol, for a reason that its own record gives.", "r²SCAN": -38.0, "HSE06": -35.0, "PBEsol": -38.0}, {"member": "AlP", "note": "In r²SCAN the guest has moved 0.5 Å off the site of the P that it replaces, so it isn't a plain substitution.", "r²SCAN": -25.0, "HSE06": -25.0, "PBEsol": -24.0}, {"member": "BP", "r²SCAN": -51.0, "HSE06": -46.0, "PBEsol": -46.0}], "agreement": {"margin": 2.0, "all methods": {"on_each_member's_sign": {"agree": 4, "disagree": 0}, "on_each_pair's_order": {"agree": 5, "disagree": 0, "too_close_to_tell": 1}}, "HSE06 against r²SCAN": {"on_each_member's_sign": {"agree": 4, "disagree": 0}, "on_each_pair's_order": {"agree": 5, "disagree": 0, "too_close_to_tell": 1}, "mean_difference": 1.25, "mean_absolute_difference_as_percent_of_the_mean_size": 6.7, "mean_absolute_difference_in_changes_between_members_as_percent_of_their_mean_size": 30.0}, "PBEsol against r²SCAN": {"on_each_member's_sign": {"agree": 4, "disagree": 0}, "on_each_pair's_order": {"agree": 5, "disagree": 0, "too_close_to_tell": 1}, "mean_difference": 2.0, "mean_absolute_difference_as_percent_of_the_mean_size": 4.9, "mean_absolute_difference_in_changes_between_members_as_percent_of_their_mean_size": 17.8}}}]}